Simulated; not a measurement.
{"formula": "LiTlSrO3", "space_group": "P2_1/m", "property": "orbital make-up of the electronic states", "method": {"name": "r²SCAN, with Löwdin's projections of the states", "program": "our DFT code", "known_error": "In our tests on 61 crystals, our DFT code and VASP agreed within 0.05 eV on a centre and 1 point on a share nine times in ten, but another choice of orbitals often changes a share by 10 to 60% of itself, and typically moves a centre by 0.1 eV, or by 0.3 for an early metal's d and 0.7 for a metal's p."}, "notes": ["Our DFT code projects the states on free atoms' orbitals, made orthogonal by Löwdin's method, and our own script averages over energy, so counts and shares are approximate.", "A shell's centre is the mean energy of the middle 80% of its filled states, over all its element's atoms, and its marks are the means around their 10% and 90% points. Its count includes its share of the bonds, so a formally empty shell has one too.", "What a shell has below the lowest energy that is counted, as in the 2s bands of N, O and F, is left out, so its count can be short.", "Energies are from the valence-band top, and states are counted down to −12 eV, or −17 for Tl 6s. A shell may have gaps between its marks, so its centre is a mean and needn't be a level. Weight in a distant band can pull a mark far out, and the centre too.", "The shares of the highest filled and the lowest empty state are means over any states that are degenerate with them. Those within 0.3 eV can differ, since a flatter band nearby can outweigh that state.", "The rest of the states lies in shells that aren't named, such as most elements' outer s, or in no orbital, as between the atoms. At the lowest empty state it is so large that the named shells are a poor description. Most metals' empty p shells aren't projected on, so their neighbours' counts and shares take in part of that weight.", "The empty d shell of Sr is projected on for the shares, and not for the counts.", "The d shell of Sr is wide enough to take in part of the neighbours' states, so its weight in the filled states can be too high.", "These states are calculated without spin–orbit coupling, which would split Tl 6p.", "The remaining notes are on the crystal's structure and ground state.", "The gap in r²SCAN is typically 20 to 30% too narrow, by our tests."], "values": {"filled_shells": {"Tl 6s": {"electrons_per_atom": 0.9, "centre_eV": -5.05, "lower_mark_eV": -5.9, "upper_mark_eV": -4.6}, "Tl 6p": {"electrons_per_atom": 0.8, "centre_eV": -2.48, "lower_mark_eV": -3.8, "upper_mark_eV": -1.4}, "O 2p": {"electrons_per_atom": 5.2, "centre_eV": -1.42, "lower_mark_eV": -3.7, "upper_mark_eV": -0.3}}, "shares_within_0.3_eV_of_the_valence_band_top_percent": {"O 2p": 91, "Sr 4d": 2, "the rest": 6}, "shares_within_0.3_eV_of_the_conduction_band_bottom_percent": {"O 2p": 35, "Tl 6s": 23, "Sr 4d": 2, "Tl 6p": 1, "the rest": 39}, "shares_of_the_highest_filled_state_percent": {"O 2p": 91, "Sr 4d": 2, "the rest": 7}, "shares_of_the_lowest_empty_state_percent": {"O 2p": 30, "Tl 6s": 22, "Sr 4d": 2, "Tl 6p": 1, "the rest": 45}}, "structure": {"cell": {"a": 7.041, "b": 3.422, "c": 7.119, "beta": 103.68}, "sites": [["Li", "2e", 0.0888, 0.25, 0.0923], ["Tl", "2e", 0.6673, 0.25, 0.6725], ["Sr", "2e", 0.1854, 0.25, 0.727], ["O", "2e", 0.1096, 0.25, 0.3605], ["O", "2e", 0.5655, 0.25, 0.3445], ["O", "2e", 0.8162, 0.25, 0.9829]], "relaxed_in": "r²SCAN", "starting_structure": "a calculated one from the Alexandria database"}, "ground_state": {"method": "r²SCAN", "program": "our DFT code", "energy_above_hull_meV_per_atom": 27, "magnetic_order": "none"}, "run_times": {"this_property": ["Our DFT code, r²SCAN single point with density of states, 2 runs (12 atoms, 128 k-points, 1,024-point k-mesh for the density of states): 9 to 10 s each on 16 vCPUs (AMD EPYC).", "Of these, the runs added for the analysis of the shells (methods run: r²SCAN) used 2.4 vCPU-minutes.", "Of these, the runs added for the analysis of the band edges (methods run: r²SCAN) used 2.7 vCPU-minutes.", "A calculation may also rest on runs that weren't added for it."]}}